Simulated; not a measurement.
{"formula": "Mg5TiIr6", "space_group": "Immm", "property": "Mössbauer parameters", "of": {"nucleus": "193Ir"}, "method": {"name": "r²SCAN", "program": "dft", "known_error": "These runs use's own PAW data, which differ from the ground state's."}, "notes": ["Spin–orbit coupling is left out, which can move the gradients at and beside Ir. In our tests it moved some heavy elements' by next to nothing, and Bi's in Bi₂Se₃ by over half."], "caution": "Some of these results are doubtful; see the notes after them.", "values": {"sites": {"Ir1": {"isomer_shift_mm_per_s": 0.2, "quadrupole_splitting_mm_per_s": -0.81, "Vzz_1e21_V_per_m2": -5.26, "asymmetry": 0.08, "Vzz_axis": "along c"}, "Ir2": {"isomer_shift_mm_per_s": 0.04, "quadrupole_splitting_mm_per_s": 0.79, "Vzz_1e21_V_per_m2": 4.94, "asymmetry": 0.44, "Vzz_axis": "at 13° to its shortest bond (to Ti)"}}, "mean_isomer_shift_mm_per_s": 0.09}, "structure": {"cell": {"a": 4.359, "b": 6.19, "c": 13.064}, "sites": [["Mg", "2a", 0, 0, 0], ["Mg", "4i", 0, 0, 0.3302], ["Mg", "4j", 0.5, 0, 0.1664], ["Ti", "2d", 0.5, 0, 0.5], ["Ir", "4h", 0, 0.243, 0.5], ["Ir", "8l", 0, 0.254, 0.1635]], "relaxed_in": "r²SCAN", "starting_structure": "a calculated one from the Alexandria database"}, "ground_state": {"method": "r²SCAN", "program": "dft", "energy_above_hull_meV_per_atom": 40, "magnetic_order": "none"}, "notes_on_the_results": {"notes": ["The parameters are for atoms at rest. Velocities are for the γ ray of 73 keV. The splitting has the sign of eQVzz, for the ground level's tabulated quadrupole moment Q of +751 mb (Stone, IAEA, INDC(NDS)-0833, 2021). A site's number counts its element's sites in the structure's order.", "At Ir2, a coarser mesh of k-points changes the quadrupole splitting by 0.07 mm/s.", "By Löwdin's projections in the DFT code, Ir1's d orbitals hold 8.40 electrons, and dxy + dx²−y² − (dxz + dyz)/2 − dz² is −0.11, with z along the axis of Vzz; Ir2's d orbitals hold 8.49 electrons, and dxy + dx²−y² − (dxz + dyz)/2 − dz² is +0.11, with z along the axis of Vzz. These counts move charge from anions to cations, so they compare only between sites with like neighbours, and to about 0.03 electron. A positive imbalance makes Vzz more positive, but uneven p orbitals, which aren't counted, often outweigh it.", "The isomer shift is against Ir metal, from the density at the nucleus by a straight line that is fitted to the measured shifts of 7 sites. So few sites make the known error itself unsure, and five of them are complex ions, which we calculated in salts of our own choice."]}, "run_times": {"this_property": ["r²SCAN single point with electric field gradients (12 atoms, 1,125 k-points): 2.4 min on 4 vCPUs (Intel Xeon).", "r²SCAN single point with electric field gradients on a coarser k-mesh as a check (12 atoms, 480 k-points): 42 s on 4 vCPUs (Intel Xeon).", "r²SCAN single point (12 atoms, 480 k-points): 24 s on 4 vCPUs (AMD EPYC).", "Together these used 14 vCPU-minutes."]}}